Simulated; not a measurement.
{"material": "amorphous W₇₅Hf₁₁Ni₈Si₆", "family": "amorphous metals", "design": {"base": "W", "second": "Ni", "second_percent": 8, "third": "Si", "third_percent": 6, "fourth": "Hf", "fourth_percent": 11}, "nominal_atomic_percent": {"Hf": 11.0, "Ni": 8.0, "Si": 6.0, "W": 75.0}, "method": "The learned potential PET-MAD-S 1.6 cooled 6 melts of about 100 atoms (starting temperature 3600 to 3800 K) at 39 to 42 K/ps, with its pressure corrected to DFT's, to 45% of their starting temperature, and then to 300 K in a few ps. r²SCAN then relaxed each glass's atoms and volume at 0 K. So fast a quench leaves more disorder than a real glass has, and the composition may really crystallise or unmix. VASP then calculated the cells in r²SCAN at one k-point, without spin. A cell counts as relaxed if no force is over 0.15 eV/Å. For the moduli, our DFT code relaxed the atoms of each cell further, to a tolerance of 0.01 eV/Å, in r²SCAN at one k-point, at VASP's volume and with spin treated as in VASP. In the cells that gave moduli, no atom moved by more than 0.04 Å. Our DFT code then relaxed the atoms again under each of six strains, at ±1%. A cell gives no moduli if an atom then moves by over 0.15 Å. The cells that stay elastic may be stiffer than the others. One k-point is coarse for a metal, so a finer mesh could move the moduli either way. The moduli are Voigt's averages, an upper bound. Neighbours are counted within the mean of their solid-angle shells, and their means are over the atoms. The mean bond length averages each kind of bond's median. The formation energy is from the elements' crystals and molecules, whose runs had their own cutoff and k-meshes, with no correction.", "check_against_measurements": {"summary": "Against measurements on amorphous metals, this method's mean error, and its root-mean-square error in a change, were: density 3% high and 9% (31 cases); Young's modulus 9% low and 17% (58 cases, and 2 with no value). Over amorphous materials of all sorts, they were 1% high and 2% for 50 bond lengths, and 1% high and 13% for 53 coordination numbers. No formation energy or thermal conductivity was compared. Magnetisations were compared almost only for alloys rich in Fe, Co and Ni. The spins start parallel, so a dilute alloy can keep a moment here and really be no ferromagnet, as Co₄₅Y₅₅ did, with 0.12 T. Moduli for which DFT relaxed the atoms under strain, as here, weren't compared with measurements. In those that were, a learned potential proposed how the atoms shift, which relaxes them less fully, and so gives stiffer values. So this record's method is probably further below measured moduli, on average, than that comparison shows.", "properties": {"density": {"bar": "missed, with an error in a change of 9%, against a bar of 5.5% and 80% for predicting no change", "least_change_taken_as_resolved": "10%"}, "Young's modulus": {"bar": "unchecked", "least_change_taken_as_resolved": "22%"}}}, "caution": "Some of these results are doubtful; see the notes after them.", "density_g_per_cm3": {"mean": 16.699, "standard_error": 0.022, "cells": 6}, "youngs_modulus_gpa": {"mean": 176.83, "standard_error": 5.798, "cells": 5}, "mean_coordination": {"mean": 12.59, "standard_error": 0.042, "cells": 6}, "mean_bond_length_angstrom": {"mean": 2.87, "standard_error": 0.004, "cells": 6}, "formation_energy_ev_per_atom": {"mean": 0.241, "standard_error": 0.003, "cells": 6}, "reuss_lower_bound_on_youngs_modulus_gpa": 169.057, "neighbours": {"Hf": {"Hf": {"number": 1.242, "median_distance_angstrom": 3.235}, "Ni": {"number": 1.106, "median_distance_angstrom": 2.736}, "Si": {"number": 0.955, "median_distance_angstrom": 2.79}, "W": {"number": 10.652, "median_distance_angstrom": 3.063}}, "Ni": {"Hf": {"number": 1.521, "median_distance_angstrom": 2.736}, "Ni": {"number": 0.583, "median_distance_angstrom": 2.647}, "Si": {"number": 0.667, "median_distance_angstrom": 2.348}, "W": {"number": 8.062, "median_distance_angstrom": 2.694}}, "Si": {"Hf": {"number": 1.75, "median_distance_angstrom": 2.79}, "Ni": {"number": 0.889, "median_distance_angstrom": 2.348}, "Si": {"number": 0.111, "median_distance_angstrom": 2.69}, "W": {"number": 7.583, "median_distance_angstrom": 2.671}}, "W": {"Hf": {"number": 1.562, "median_distance_angstrom": 3.063}, "Ni": {"number": 0.86, "median_distance_angstrom": 2.694}, "Si": {"number": 0.607, "median_distance_angstrom": 2.671}, "W": {"number": 9.729, "median_distance_angstrom": 2.873}}}, "notes_on_the_results": {"remarks": ["Cell 6 gave no elastic constants. An atom moved by over 0.15 Å under a strain of 1%, which doesn't count as elastic.", "For Si–Si, over half of the pairs counted lie more than 0.4 Å beyond the sum of their covalent radii, so the figures may take in near contacts as well as bonds."]}, "run_times": ["tight r²SCAN relaxation in our DFT code, 6 runs (100 atoms): 39 to 85 s each on 16 vCPUs (AMD EPYC, Intel Xeon).", "r²SCAN relaxations in our DFT code at a strain of each sign, 32 runs (100 atoms): 71 to 393 s each on 16 vCPUs (AMD EPYC, Intel Xeon)."]}